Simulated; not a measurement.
{"formula": "C5H14AsF3O2P2", "space_group": "P-1", "property": "electric field gradients and quadrupole couplings", "method": {"name": "r²SCAN+rVV10", "program": "dft", "known_error": "In our tests on 74 crystals, 83 quadrupole couplings of various elements lay typically 10% from the measured ones, and within 25% four times in five, though small ones can be far off."}, "notes": ["The gradients are for atoms at rest. Vzz is the tensor's principal value of largest size. A coupling is the size of eQVzz/h, for the isotope's tabulated quadrupole moment Q (Stone, IAEA, INDC(NDS)-0833, 2021). A site's number counts its element's sites in the structure's order.", "Our tests had no ²H. Where water or a CH₃, NH₃ or NH₄ group turns, a measured coupling is an average, and can be far smaller.", "The remaining notes are on the crystal's structure and ground state.", "In a crystal of molecules, the gap in r²SCAN+rVV10 was typically 35 to 45% narrower than by G₀W₀ in our tests."], "caution": "Some of these results are doubtful; see the notes after them.", "values": {"sites": {"C1": {"Vzz_1e21_V_per_m2": 0.38, "asymmetry": 0.79}, "C2": {"Vzz_1e21_V_per_m2": 0.6, "asymmetry": 0.95}, "C3": {"Vzz_1e21_V_per_m2": 0.46, "asymmetry": 0.59}, "C4": {"Vzz_1e21_V_per_m2": 0.47, "asymmetry": 0.81}, "C5": {"Vzz_1e21_V_per_m2": 0.55, "asymmetry": 0.59}, "H1": {"Vzz_1e21_V_per_m2": 2.84, "asymmetry": 0.01, "isotope": "2H", "quadrupole_coupling_size_MHz": 0.196, "highest_NQR_line_MHz": 0.147}, "H2": {"Vzz_1e21_V_per_m2": 2.71, "asymmetry": 0.01, "isotope": "2H", "quadrupole_coupling_size_MHz": 0.187, "highest_NQR_line_MHz": 0.141}, "H3": {"Vzz_1e21_V_per_m2": 2.72, "asymmetry": 0.01, "isotope": "2H", "quadrupole_coupling_size_MHz": 0.188, "highest_NQR_line_MHz": 0.141}, "H4": {"Vzz_1e21_V_per_m2": 2.85, "asymmetry": 0.01, "isotope": "2H", "quadrupole_coupling_size_MHz": 0.197, "highest_NQR_line_MHz": 0.148}, "H5": {"Vzz_1e21_V_per_m2": 2.75, "asymmetry": 0.01, "isotope": "2H", "quadrupole_coupling_size_MHz": 0.19, "highest_NQR_line_MHz": 0.143}, "H6": {"Vzz_1e21_V_per_m2": 2.74, "asymmetry": 0.02, "isotope": "2H", "quadrupole_coupling_size_MHz": 0.19, "highest_NQR_line_MHz": 0.143}, "H7": {"Vzz_1e21_V_per_m2": 2.63, "asymmetry": 0.03, "isotope": "2H", "quadrupole_coupling_size_MHz": 0.182, "highest_NQR_line_MHz": 0.138}, "H8": {"Vzz_1e21_V_per_m2": 2.81, "asymmetry": 0.02, "isotope": "2H", "quadrupole_coupling_size_MHz": 0.194, "highest_NQR_line_MHz": 0.146}, "H9": {"Vzz_1e21_V_per_m2": 2.73, "asymmetry": 0.02, "isotope": "2H", "quadrupole_coupling_size_MHz": 0.189, "highest_NQR_line_MHz": 0.143}, "H10": {"Vzz_1e21_V_per_m2": 2.8, "asymmetry": 0.01, "isotope": "2H", "quadrupole_coupling_size_MHz": 0.194, "highest_NQR_line_MHz": 0.145}, "H11": {"Vzz_1e21_V_per_m2": 2.78, "asymmetry": 0.02, "isotope": "2H", "quadrupole_coupling_size_MHz": 0.192, "highest_NQR_line_MHz": 0.145}, "H12": {"Vzz_1e21_V_per_m2": 2.72, "asymmetry": 0.01, "isotope": "2H", "quadrupole_coupling_size_MHz": 0.188, "highest_NQR_line_MHz": 0.141}, "H13": {"Vzz_1e21_V_per_m2": 2.61, "asymmetry": 0.02, "isotope": "2H", "quadrupole_coupling_size_MHz": 0.18, "highest_NQR_line_MHz": 0.136}, "H14": {"Vzz_1e21_V_per_m2": 2.68, "asymmetry": 0.01, "isotope": "2H", "quadrupole_coupling_size_MHz": 0.185, "highest_NQR_line_MHz": 0.139}, "As": {"Vzz_1e21_V_per_m2": -25.2, "asymmetry": 0.03, "Vzz_axis": "at 49° to its shortest bond (to F)", "isotope": "75As", "quadrupole_coupling_size_MHz": 189, "highest_NQR_line_MHz": 94.7}, "P1": {"Vzz_1e21_V_per_m2": 1.63, "asymmetry": 0.57}, "P2": {"Vzz_1e21_V_per_m2": 1.65, "asymmetry": 0.59}, "O1": {"Vzz_1e21_V_per_m2": 8.69, "asymmetry": 0.16, "isotope": "17O", "quadrupole_coupling_size_MHz": 5.38, "highest_NQR_line_MHz": 1.6}, "O2": {"Vzz_1e21_V_per_m2": 8.61, "asymmetry": 0.03, "isotope": "17O", "quadrupole_coupling_size_MHz": 5.33, "highest_NQR_line_MHz": 1.6}, "F1": {"Vzz_1e21_V_per_m2": 14.8, "asymmetry": 0.04}, "F2": {"Vzz_1e21_V_per_m2": 16.4, "asymmetry": 0.07}, "F3": {"Vzz_1e21_V_per_m2": 14.9, "asymmetry": 0.05}}}, "structure": {"cell": {"a": 7.495, "b": 8.097, "c": 9.576, "alpha": 76.4, "beta": 78.27, "gamma": 64.69}, "sites": [["C", "2i", 0.0432, 0.4553, 0.3198], ["C", "2i", 0.1396, 0.6871, 0.0672], ["C", "2i", 0.2588, 0.9998, 0.2065], ["C", "2i", 0.2813, 0.6372, 0.3461], ["C", "2i", 0.3889, 0.3198, 0.8601], ["H", "2i", 0.0053, 0.3854, 0.2531], ["H", "2i", 0.021, 0.813, 0.1], ["H", "2i", 0.0892, 0.4245, 0.6518], ["H", "2i", 0.078, 0.6243, 0.0108], ["H", "2i", 0.0958, 0.357, 0.4171], ["H", "2i", 0.1341, 0.0537, 0.2883], ["H", "2i", 0.1383, 0.7262, 0.3971], ["H", "2i", 0.2036, 0.9911, 0.1125], ["H", "2i", 0.2558, 0.719, -0.0074], ["H", "2i", 0.2925, 0.2441, 0.8872], ["H", "2i", 0.3042, 0.4657, 0.8209], ["H", "2i", 0.3362, 0.0932, 0.1735], ["H", "2i", 0.357, 0.525, 0.4308], ["H", "2i", 0.4528, 0.3086, 0.9564], ["As", "2i", 0.3694, 0.9006, 0.6455], ["P", "2i", 0.239, 0.5223, 0.2225], ["P", "2i", 0.4274, 0.7756, 0.283], ["O", "2i", 0.4244, 0.3606, 0.1811], ["O", "2i", 0.4783, 0.2186, 0.5942], ["F", "2i", 0.1708, 0.076, 0.5513], ["F", "2i", 0.2505, 0.748, 0.6699], ["F", "2i", 0.2458, 0.9823, 0.8109]], "relaxed_in": "r²SCAN+rVV10", "starting_structure": "a measured one from the Crystallography Open Database"}, "ground_state": {"method": "r²SCAN+rVV10", "program": "dft", "energy_above_hull_meV_per_atom": 34, "magnetic_order": "none"}, "notes_on_the_results": {"notes": ["By Löwdin's projections, As's p orbital along the axis of Vzz holds 0.76 electrons, and the two across it 0.50 each on average. These counts move charge from anions to cations, so they compare only between sites with like neighbours, and to about 0.03 electron. In our tests such counts followed large changes of a gradient, but not always those of about 10%.", "Where the asymmetry is near 1, Vzz's sign and axis say little.", "The remaining notes are on the crystal's structure and ground state.", "Its volume ends 5% smaller than in the measured structure from which it began. The calculation leaves out thermal and zero-point expansion."]}, "run_times": {"this_property": ["r²SCAN+rVV10 single point with electric field gradients (54 atoms, 80 k-points): 24 s on 16 vCPUs (AMD EPYC).", "r²SCAN+rVV10 single point (54 atoms, 80 k-points): 38 s on 16 vCPUs (AMD EPYC).", "Together these used 17 vCPU-minutes."]}}